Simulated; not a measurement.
{"formula": "C11H11N3O7", "space_group": "P-1", "property": "spin–orbit splittings at the band edges", "method": {"name": "r²SCAN with spin–orbit coupling", "program": "dft", "known_error": "In our tests on 11 semiconductors with no atom heavier than tellurium, r²SCAN's split-off energies were typically 5% under the measured ones (in Carrier and Wei, arXiv:cond-mat/0403409), while its gaps are usually too narrow, and its spin splittings have had only one test against measurement (Sakano et al., arXiv:1205.3005)."}, "notes": ["The bands, and so the gap, were made self-consistent with spin–orbit coupling, with no atom moved.", "The crystal has an inversion, which with time reversal keeps every level twofold, so no band's spins are split.", "Coordinates of k are in the reciprocal axes of the conventional cell.", "The remaining notes are on the crystal's structure and ground state.", "In a crystal of molecules, the gap in r²SCAN+rVV10 was typically 35 to 45% narrower than by G₀W₀ in our tests."], "structure": {"cell": {"a": 4.883, "b": 9.974, "c": 12.72, "alpha": 93.43, "beta": 101.84, "gamma": 95.11}, "sites": [["C", "2i", 0.06, 0.2709, 0.3675], ["C", "2i", 0.121, 0.728, 0.5513], ["C", "2i", 0.0984, 0.3172, 0.7809], ["C", "2i", 0.1583, 0.052, 0.8828], ["C", "2i", 0.1888, 0.1557, 0.3473], ["C", "2i", 0.251, 0.3772, 0.2429], ["C", "2i", 0.2421, 0.204, 0.7424], ["C", "2i", 0.2705, 0.0868, 0.7881], ["C", "2i", 0.2815, 0.3967, 0.8785], ["C", "2i", 0.3723, 0.2605, 0.2199], ["C", "2i", 0.3919, 0.232, 0.6536], ["H", "2i", 0.0965, 0.7184, 0.1956], ["H", "2i", 0.0502, 0.388, 0.7189], ["H", "2i", 0.1164, 0.9095, 0.9735], ["H", "2i", 0.165, 0.0678, 0.3921], ["H", "2i", 0.218, 0.5378, 0.5821], ["H", "2i", 0.2808, 0.4671, 0.2012], ["H", "2i", 0.2855, 0.5425, 0.985], ["H", "2i", 0.3682, 0.6141, 0.4821], ["H", "2i", 0.363, 0.8438, 0.4324], ["H", "2i", 0.3885, 0.0122, 0.7569], ["H", "2i", 0.4965, 0.2559, 0.1582], ["O", "2i", 0.0344, 0.1287, 0.932], ["O", "2i", 0.1484, 0.8296, 0.5005], ["O", "2i", 0.157, 0.4919, 0.9187], ["O", "2i", 0.2068, 0.9297, 0.9106], ["O", "2i", 0.4086, 0.3454, 0.62], ["O", "2i", 0.491, 0.87, 0.3803], ["O", "2i", 0.4744, 0.6254, 0.0851], ["N", "2i", 0.0915, 0.382, 0.3158], ["N", "2i", 0.2455, 0.6172, 0.538], ["N", "2i", 0.3428, 0.1503, 0.2722]], "relaxed_in": "r²SCAN+rVV10", "starting_structure": "a measured one from the Crystallography Open Database"}, "values": {"r²SCAN_gap_without_the_coupling_eV": 2.68, "r²SCAN_gap_with_the_coupling_eV": 2.68, "valence_top_at": "zone-boundary point k = (0, 0, 0.5)", "conduction_bottom_at": "zone-boundary point k = (0, 0, 0.5)", "valence_spin_splitting_meV": 0, "valence_spin_splitting_coefficient_α_eV_Å": 0, "conduction_spin_splitting_meV": 0, "conduction_spin_splitting_coefficient_α_eV_Å": 0}, "ground_state": {"method": "r²SCAN+rVV10", "program": "dft", "energy_above_hull_meV_per_atom": 204, "magnetic_order": "none"}, "notes_on_the_results": {"notes": ["Without the coupling, neither edge is a threefold level that lies clear of the other bands, so no split-off energy is given.", "The remaining notes are on the crystal's structure and ground state.", "Its volume ends 7% smaller than in the measured structure from which it began. The calculation leaves out thermal and zero-point expansion."]}, "run_times": {"this_property": ["r²SCAN single point, 2 runs (64 atoms): 6 s (20 k-points) and 34 s (80 k-points) on 16 vCPUs.", "r²SCAN single point with band energies, 2 runs (64 atoms, 20 k-points): 8 s (bands at 22 k-points) and 37 s (bands at 74 k-points) on 16 vCPUs.", "r²SCAN+SOC single point with band energies (64 atoms, 20 k-points, with a search for the band edges over many further k-points): 44 s on 16 vCPUs (Intel Xeon).", "Together these used 34 vCPU-minutes."]}}